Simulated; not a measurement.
{"formula": "SrPdIO6", "space_group": "C2", "property": "electric field gradients and quadrupole couplings", "method": {"name": "r²SCAN", "program": "dft", "known_error": "In our tests on 74 crystals, none a known magnet or with a U, 83 quadrupole couplings lay typically 10% from the measured ones, but small ones can be far off, and in four salts with nearly degenerate d orbitals Fe's Mössbauer splittings were mostly 1.6 to 3 times too large."}, "notes": ["The gradients are for atoms at rest. Vzz is the tensor's principal value of largest size. A coupling is the size of eQVzz/h, for the isotope's tabulated quadrupole moment Q (Stone, IAEA, INDC(NDS)-0833, 2021). A site's number counts its element's sites in the structure's order.", "Spin–orbit coupling is left out, which can move the gradients at and beside I. In our tests it moved some heavy elements' by next to nothing, and Bi's in Bi₂Se₃ by over half.", "The gradients are those of the magnetic state, whose order, uneven filling of the orbitals or slight distortion can give a site a gradient or an asymmetry that the structure's symmetry forbids. Where it makes a site's atoms differ, the largest is given. An NQR line leaves out the hyperfine field of that order, which would split it.", "The remaining notes are on the crystal's structure and ground state.", "r²SCAN can choose the wrong magnetic order, or give one to a crystal that really has none."], "caution": "Some of these results are doubtful; see the notes after them.", "structure": {"cell": {"a": 5.38, "b": 9.026, "c": 5.326, "beta": 91.25}, "sites": [["Sr", "2a", 0, 0, 0], ["Pd", "2b", 0, 0.6708, 0.5], ["I", "2b", 0, 0.3367, 0.5], ["O", "4c", 0.1271, 0.4973, 0.7009], ["O", "4c", 0.1519, 0.2026, 0.7176], ["O", "4c", 0.2026, 0.8296, 0.6898]], "relaxed_in": "r²SCAN", "starting_structure": "a calculated one from the Alexandria database"}, "values": {"sites": {"Sr": {"Vzz_1e21_V_per_m2": -4.99, "asymmetry": 0.09, "isotope": "87Sr", "quadrupole_coupling_size_MHz": 36.8, "highest_NQR_line_MHz": 6.13}, "Pd": {"Vzz_1e21_V_per_m2": null}, "I": {"Vzz_1e21_V_per_m2": 3.66, "asymmetry": 0.42, "Vzz_axis": "at 73° to its shortest bond (to O)", "isotope": "127I", "quadrupole_coupling_size_MHz": 60.9, "highest_NQR_line_MHz": 17.7}, "O1": {"Vzz_1e21_V_per_m2": -13.3, "asymmetry": 0.79, "isotope": "17O", "quadrupole_coupling_size_MHz": 8.26, "highest_NQR_line_MHz": 2.26}, "O2": {"Vzz_1e21_V_per_m2": 13.6, "asymmetry": 0.49, "isotope": "17O", "quadrupole_coupling_size_MHz": 8.42, "highest_NQR_line_MHz": 2.42}, "O3": {"Vzz_1e21_V_per_m2": -13.2, "asymmetry": 0.95, "isotope": "17O", "quadrupole_coupling_size_MHz": 8.16, "highest_NQR_line_MHz": 2.18}}}, "ground_state": {"method": "r²SCAN", "program": "dft", "energy_above_hull_meV_per_atom": 11, "magnetic_order": "antiferromagnetic"}, "notes_on_the_results": {"notes": ["In 10²¹ V/m², Vzz comes out as −11.3 (asymmetry 0.18) at Pd. That isn't given as a value, since it's what is left of large parts that cancel, on which our codes have disagreed.", "By Löwdin's projections, I's p orbital along the axis of Vzz holds 0.83 electrons, and the two across it 0.83 each on average. These counts move charge from anions to cations, so they compare only between sites with like neighbours, and to about 0.03 electron. In our tests an imbalance of under 0.2 electron followed the gradient poorly.", "Where the asymmetry is near 1, Vzz's sign and axis say little.", "The remaining notes are on the crystal's structure and ground state.", "Without a U, the gap in r²SCAN of a compound with moments on an open d shell can be several times too narrow."]}, "run_times": {"this_property": ["r²SCAN single point with electric field gradients (18 atoms, 144 k-points, spin-polarised): 40 s on 16 vCPUs (Intel Xeon).", "r²SCAN single point (18 atoms, 144 k-points, spin-polarised): 60 s on 16 vCPUs (Intel Xeon).", "Together these used 27 vCPU-minutes."]}}